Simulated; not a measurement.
{"series": "cyclo[CCCH(O)CHCHCH]* → CCHCHCHCH(C)O*, on the clean faces of conductors", "what_changes": "the face", "about": "These values are gathered from the members' own records, and the series may have further members that aren't given here. A pair of members is compared in the methods that have both. The methods disagree on it if two put it in opposite orders, each by more than any stated margin, and it's otherwise too close to tell if one is within that margin. Signs are counted likewise. A percentage is null where the mean size is within the margin. Agreement between methods doesn't show that they're right.", "quantities": [{"quantity": "the reaction's energy, in eV", "methods_and_checks": ["Plane-wave PAW DFT. rev-vdW-DF2 made the structures and vibrations, from starts that learned potentials proposed, and r²SCAN+rVV10, optB88-vdW and RPBE are single points on those structures. optB88-vdW is close kin to rev-vdW-DF2, so their agreement shows little, and RPBE has no dispersion, so it binds large fragments too weakly. A star marks what is adsorbed. Each fragment is alone in its cell on a clean face, where a film that grows is crowded and rough. Energies are electronic, with no zero-point energy unless they say so. Against 9 binding energies of H, O and small molecules on Ru, Rh and Ir, derived from measurements, the mean absolute error was 0.33 eV (29% of the mean size) in rev-vdW-DF2, 0.49 (43%) in r²SCAN+rVV10, 0.33 (29%) in optB88-vdW and 0.29 (25%) in RPBE. In rev-vdW-DF2, all of them were too strong. RPBE's error is mostly that of NH₃ and two alkanes, which it binds too weakly or not at all. In rev-vdW-DF2, 7 differences between them of over 0.2 eV (0.61 on average) were 25% off, and 100% had the right sign. So rev-vdW-DF2 missed our pass mark (0.2 eV and 25%, with differences under 50% off and 85% right in sign). Trends between faces are barely tested. No measured case had a halogen, a precursor or a large ligand, or was on Mo or a compound."], "members": [{"member": "Ru(10-11)", "rev-vdW-DF2": -0.26, "r²SCAN+rVV10": -0.34, "optB88-vdW": -0.14, "RPBE": -0.33}, {"member": "Ru(10-15)", "rev-vdW-DF2": -0.41, "r²SCAN+rVV10": -0.45, "optB88-vdW": -0.39, "RPBE": -0.52}], "agreement": {"margin": 0.05, "all methods but RPBE": {"on_each_member's_sign": {"agree": 2, "disagree": 0}, "on_each_pair's_order": {"agree": 1, "disagree": 0}}, "all methods": {"on_each_member's_sign": {"agree": 2, "disagree": 0}, "on_each_pair's_order": {"agree": 1, "disagree": 0}}, "r²SCAN+rVV10 against rev-vdW-DF2": {"on_each_member's_sign": {"agree": 2, "disagree": 0}, "on_each_pair's_order": {"agree": 1, "disagree": 0}, "mean_difference": -0.06, "mean_absolute_difference_as_percent_of_the_mean_size": 17.9, "mean_absolute_difference_in_changes_between_members_as_percent_of_their_mean_size": 26.7}, "optB88-vdW against rev-vdW-DF2": {"on_each_member's_sign": {"agree": 2, "disagree": 0}, "on_each_pair's_order": {"agree": 1, "disagree": 0}, "mean_difference": 0.07, "mean_absolute_difference_as_percent_of_the_mean_size": 20.9, "mean_absolute_difference_in_changes_between_members_as_percent_of_their_mean_size": 66.7}, "RPBE against rev-vdW-DF2": {"on_each_member's_sign": {"agree": 2, "disagree": 0}, "on_each_pair's_order": {"agree": 1, "disagree": 0}, "mean_difference": -0.09, "mean_absolute_difference_as_percent_of_the_mean_size": 26.9, "mean_absolute_difference_in_changes_between_members_as_percent_of_their_mean_size": 26.7}}}, {"quantity": "the barrier, as the rise from the reactants to the highest of them, the top and the products, in eV", "methods_and_checks": ["Plane-wave PAW DFT. rev-vdW-DF2 made the structures and vibrations, from starts that learned potentials proposed, and r²SCAN+rVV10, optB88-vdW and RPBE are single points on those structures. optB88-vdW is close kin to rev-vdW-DF2, so their agreement shows little, and RPBE has no dispersion, so it binds large fragments too weakly. A star marks what is adsorbed. Each fragment is alone in its cell on a clean face, where a film that grows is crowded and rough. Energies are electronic, with no zero-point energy unless they say so. Against 15 barriers of small molecules on Ru, Rh, Ir and NiAl, derived from measurements (three are those of functionals that match molecular beams, one of them RPBE), the mean absolute error was 0.41 eV (46% of the mean size) in rev-vdW-DF2, 0.50 (55%) in r²SCAN+rVV10, 0.35 (39%) in optB88-vdW and 0.16 (18%) in RPBE. On average rev-vdW-DF2 put the 7 from the gas 0.56 eV (77%) too low, the 5 splittings on the surface 0.29 eV (31%) too low and the 3 recombinations 0.28 eV (22%) too high. In rev-vdW-DF2, 29 differences between them of over 0.2 eV (0.87 on average) were 58% off, and 86% had the right sign. So rev-vdW-DF2 missed our pass mark (0.2 eV and 25%, with differences under 50% off and 85% right in sign). RPBE met it. Trends between faces are barely tested. No measured case had a halogen, a precursor or a large ligand, or was on Mo or a silicide."], "members": [{"member": "Ru(10-11)", "rev-vdW-DF2": 1.0, "r²SCAN+rVV10": 1.01, "optB88-vdW": 1.01, "RPBE": 0.97}, {"member": "Ru(10-15)", "rev-vdW-DF2": 0.67, "r²SCAN+rVV10": 0.68, "optB88-vdW": 0.71, "RPBE": 0.67}], "agreement": {"margin": 0.05, "all methods but RPBE": {"on_each_member's_sign": {"agree": 2, "disagree": 0}, "on_each_pair's_order": {"agree": 1, "disagree": 0}}, "all methods": {"on_each_member's_sign": {"agree": 2, "disagree": 0}, "on_each_pair's_order": {"agree": 1, "disagree": 0}}, "r²SCAN+rVV10 against rev-vdW-DF2": {"on_each_member's_sign": {"agree": 2, "disagree": 0}, "on_each_pair's_order": {"agree": 1, "disagree": 0}, "mean_difference": 0.01, "mean_absolute_difference_as_percent_of_the_mean_size": 1.2, "mean_absolute_difference_in_changes_between_members_as_percent_of_their_mean_size": 0.0}, "optB88-vdW against rev-vdW-DF2": {"on_each_member's_sign": {"agree": 2, "disagree": 0}, "on_each_pair's_order": {"agree": 1, "disagree": 0}, "mean_difference": 0.025, "mean_absolute_difference_as_percent_of_the_mean_size": 3.0, "mean_absolute_difference_in_changes_between_members_as_percent_of_their_mean_size": 9.1}, "RPBE against rev-vdW-DF2": {"on_each_member's_sign": {"agree": 2, "disagree": 0}, "on_each_pair's_order": {"agree": 1, "disagree": 0}, "mean_difference": -0.015, "mean_absolute_difference_as_percent_of_the_mean_size": 1.8, "mean_absolute_difference_in_changes_between_members_as_percent_of_their_mean_size": 9.1}}}]}